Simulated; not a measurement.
{"formula": "Zn17In2", "space_group": "R-3m", "property": "Bader charges", "method": {"name": "r²SCAN, with Bader's analysis of the density", "program": "our DFT code", "known_error": "In our tests on over 100 crystals, our DFT code's and VASP's mean charges of an element differed by 0.01 e in the median, and by about 0.3 e at most, in perchlorates, where our DFT code's match a calculation with all the electrons."}, "notes": ["Sites are numbered by element in the order of the structure's list, and are given only where an element's atoms differ by 0.05 e or more.", "A Bader charge is not an oxidation state: in a salt it's usually smaller, and in an alloy it also counts how the atoms share the space.", "Our own script averages the atoms' charges, and gives any maximum of the density on a bond between two like atoms of a non-metal or metalloid to those atoms.", "Electrons between the atoms, as in an electride, count as an atom's unless the density has a maximum there."], "structure": {"cell": {"a": 9.185, "c": 12.528}, "sites": [["Zn", "6c", 0, 0, 0.1075], ["Zn", "9d", 0.5, 0, 0.5], ["Zn", "18f", 0.2885, 0, 0], ["Zn", "18h", 0.1639, 0.8361, 0.4794], ["In", "6c", 0, 0, 0.3472]], "relaxed_in": "r²SCAN", "starting_structure": "a calculated one from the Alexandria database"}, "values": {"mean_charges_e": {"Zn": -0.03, "In": 0.28}, "charges_of_unlike_sites_e": {"Zn1": 0.01, "Zn2": -0.07, "Zn3": -0.04, "Zn4": -0.02}, "mean_basin_volumes_Å3": {"Zn": 15.2, "In": 23.2}}, "ground_state": {"method": "r²SCAN", "program": "our DFT code", "energy_above_hull_meV_per_atom": 71, "magnetic_order": "none"}, "run_times": {"this_property": ["Our DFT code, r²SCAN single point with Bader charges (19 atoms, 324 k-points): 18 s on 16 vCPUs (Intel Xeon)."]}}